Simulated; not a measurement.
{"formula": "C13H14N2O6S", "space_group": "P-1", "property": "Bader charges", "method": {"name": "r²SCAN+rVV10, with Bader's analysis of the density", "program": "our DFT code", "known_error": "In our tests on over 100 crystals, our DFT code's and VASP's mean charges of an element differed by 0.01 e in the median, and by about 0.3 e at most, in perchlorates, where our DFT code's match a calculation with all the electrons."}, "notes": ["Sites are numbered by element in the order of the structure's list, and are given only where an element's atoms differ by 0.05 e or more.", "A Bader charge is not an oxidation state: in a salt it's usually smaller, and in an alloy it also counts how the atoms share the space.", "Our own script averages the atoms' charges, and gives any maximum of the density on a bond between two like atoms of a non-metal or metalloid to those atoms.", "The remaining notes are on the crystal's structure and ground state.", "In a crystal of molecules, the gap in r²SCAN+rVV10 was typically 35 to 45% narrower than by G₀W₀ in our tests."], "structure": {"cell": {"a": 6.996, "b": 9.077, "c": 10.402, "alpha": 84.12, "beta": 81.83, "gamma": 77.63}, "sites": [["C", "2i", 0.0067, 0.3561, 0.4688], ["C", "2i", 0.057, 0.2006, 0.7739], ["C", "2i", 0.0608, 0.3439, 0.8058], ["C", "2i", 0.1741, 0.5541, 0.4906], ["C", "2i", 0.181, 0.4082, 0.4586], ["C", "2i", 0.2303, 0.1062, 0.7223], ["C", "2i", 0.2381, 0.3949, 0.7866], ["C", "2i", 0.3011, 0.0439, 0.0476], ["C", "2i", 0.3692, 0.9045, 0.9956], ["C", "2i", 0.4033, 0.941, 0.3513], ["C", "2i", 0.4112, 0.3017, 0.7367], ["C", "2i", 0.41, 0.1571, 0.7036], ["C", "2i", 0.4327, 0.1376, 0.0513], ["H", "2i", 0.0408, 0.793, 0.6526], ["H", "2i", 0.0739, 0.5842, 0.1539], ["H", "2i", 0.0801, 0.8389, 0.2166], ["H", "2i", 0.0749, 0.8516, 0.4947], ["H", "2i", 0.1593, 0.143, 0.4222], ["H", "2i", 0.1469, 0.0795, 0.0851], ["H", "2i", 0.2123, 0.2985, 0.1405], ["H", "2i", 0.2698, 0.8288, 0.9918], ["H", "2i", 0.3208, 0.3358, 0.4274], ["H", "2i", 0.3078, 0.5977, 0.485], ["H", "2i", 0.3617, 0.9192, 0.6618], ["H", "2i", 0.3728, 0.3747, 0.0376], ["H", "2i", 0.4409, 0.2972, 0.1796], ["H", "2i", 0.4502, 0.6602, 0.2785], ["O", "2i", 0.0465, 0.6702, 0.8214], ["O", "2i", 0.2213, 0.9686, 0.6914], ["O", "2i", 0.2506, 0.8874, 0.3758], ["O", "2i", 0.2988, 0.5592, 0.9615], ["O", "2i", 0.3937, 0.6338, 0.7345], ["O", "2i", 0.4083, 0.0777, 0.3685], ["N", "2i", 0.0133, 0.2034, 0.435], ["N", "2i", 0.3607, 0.2838, 0.106], ["S", "2i", 0.2446, 0.5768, 0.8285]], "relaxed_in": "r²SCAN+rVV10", "starting_structure": "a measured one from the Crystallography Open Database"}, "values": {"mean_charges_e": {"C": 0.2, "H": 0.32, "O": -1.34, "N": -1.21, "S": 3.37}, "charges_of_unlike_sites_e": {"C1": 0.27, "C2": -0.01, "C3": -0.02, "C4": 0.01, "C5": 0.0, "C6": 0.59, "C7": -0.2, "C8": 0.01, "C9": 0.01, "C10": 1.71, "C11": -0.02, "C12": -0.01, "C13": 0.27, "H1": 0.5, "H2": 0.09, "H3": 0.1, "H4": 0.54, "H5": 0.53, "H6": 0.1, "H7": 0.52, "H8": 0.11, "H9": 0.11, "H10": 0.09, "H11": 0.65, "H12": 0.52, "H13": 0.52, "H14": 0.09, "O1": -1.42, "O2": -1.22, "O3": -1.29, "O4": -1.41, "O5": -1.41, "O6": -1.27}, "mean_basin_volumes_Å3": {"C": 9.7, "H": 4.2, "O": 16.6, "N": 12.9, "S": 5.1}}, "ground_state": {"method": "r²SCAN+rVV10", "program": "our DFT code", "energy_above_hull_meV_per_atom": 169, "magnetic_order": "none"}, "run_times": {"this_property": ["Our DFT code, r²SCAN+rVV10 single point with Bader charges (72 atoms, 72 k-points): 81 s on 16 vCPUs (Intel Xeon)."]}}